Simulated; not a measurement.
{"material": "amorphous Ta₈₈Si₁₂ oxide", "family": "optical oxide films and glasses", "design": {"base": "Ta", "second": "Si", "second_percent": 12, "third": null, "third_percent": 0, "fourth": null, "fourth_percent": 0}, "nominal_atomic_percent": {"O": 70.93, "Si": 3.49, "Ta": 25.58}, "method": "One cell of this glass, which learned potentials quenched from the melt and DFT then relaxed. One cell's values scatter about the glass's. Springs kept the hot anions from pairing. So fast a quench leaves more disorder than a real glass has, and the composition may really crystallise or unmix. VASP then calculated the cells in r²SCAN+rVV10 at one k-point, without spin. A cell counts as relaxed if no force is over 0.15 eV/Å. A learned potential proposes how the ions follow a strain or a field, and directions in which it slides are pinned. That can leave one cell's modulus a fifth too high. The moduli are Voigt's averages, an upper bound. Neighbours are counted within 1.32 times the cation's usual distance to its three nearest anions, and their means are over the cations. The mean bond length averages each kind of bond's median. The formation energy is from the elements' crystals and molecules, whose runs had their own cutoff and k-meshes, with no correction. The electrons' responses are plain r²SCAN's. The spectrum is of independent electrons on a finer mesh, with the empty bands raised by HSE06's shift. Tauc's line is fitted where α is 30,000 to 200,000 per cm, and no gap is given where it ends well below the cells' lowest transitions. The index is at 633 nm, from ε∞ in a finite field, with that spectrum's dispersion.", "check_against_measurements": {"summary": "Against measurements on dense films and bulk glasses of oxides and oxynitrides, this method's mean error, and its root-mean-square error in a change, were: density 1% low and 5% (45 cases); Young's modulus 18% low and 21% (29 cases); index 1% high and 3% (34 cases); dielectric constant κ 3% low and 37% (76 cases); Tauc gap 13% low and 23% (31 cases, and 1 with no value). Over amorphous materials of all sorts, they were 1% high and 2% for 50 bond lengths, and 1% high and 13% for 53 coordination numbers. No formation energy or thermal conductivity was compared.", "properties": {"density": {"bar": "met", "least_change_taken_as_resolved": "12%"}, "Young's modulus": {"bar": "missed, with an error in a change of 21% (23% among films), against a bar of 11% and 64% for predicting no change", "least_change_taken_as_resolved": "26%"}, "refractive index": {"bar": "missed, with an error in a change of 4.1% among films, against a bar of 3.5% and 19% for predicting no change", "least_change_taken_as_resolved": "7%"}, "dielectric constant κ": {"bar": "missed, with an error in a change of 37% (45% among films), against a bar of 15% and 90% for predicting no change", "least_change_taken_as_resolved": "57%"}, "Tauc gap": {"bar": "missed, with an error in a change of 23%, against a bar of 9% and 39% for predicting no change", "least_change_taken_as_resolved": "26%"}, "mean bond length": {"bar": "missed, with an error in a change of 2.7% among films, against a bar of 2% and 22% for predicting no change", "least_change_taken_as_resolved": "4%"}, "mean coordination number": {"bar": "missed, with an error in a change of 13% (15% among films), against a bar of 10% and 69% for predicting no change", "least_change_taken_as_resolved": "17%"}}}, "atoms_in_the_cell": {"O": 71, "Si": 3, "Ta": 26}, "density_g_per_cm3": 6.668, "youngs_modulus_gpa": 70.933, "mean_coordination": 5.207, "mean_bond_length_angstrom": 1.912, "formation_energy_ev_per_atom": -2.998, "bulk_modulus_gpa": 41.893, "shear_modulus_gpa": 29.123, "failures": [], "structure_from_the_learned_potential": {"cubic_cell_side_angstrom": 11.392, "positions_angstrom": {"O": [[0.324, 8.015, 2.152], [0.545, 0.805, 4.103], [8.071, 3.875, 1.696], [5.723, 10.438, 5.9], [11.036, 10.376, 6.06], [0.95, 6.18, 4.246], [6.506, 1.071, 4.419], [11.236, 2.8, 5.535], [8.318, 8.9, 7.603], [2.996, 3.5, 8.358], [7.843, 6.296, 3.596], [8.268, 6.346, 11.194], [3.455, 5.398, 10.721], [0.281, 0.62, 0.558], [10.865, 7.402, 7.559], [10.386, 2.882, 11.121], [2.912, 7.041, 2.09], [2.911, 9.935, 6.459], [1.181, 9.802, 10.767], [4.094, 1.298, 9.741], [8.126, 3.535, 5.091], [9.517, 1.726, 2.386], [6.066, 3.881, 3.718], [1.349, 4.076, 10.414], [1.557, 9.369, 4.105], [3.493, 9.754, 9.035], [9.831, 10.253, 11.302], [1.279, 1.255, 9.75], [1.981, 3.808, 4.244], [6.452, 10.934, 11.254], [5.894, 5.893, 6.834], [9.687, 8.262, 5.236], [9.595, 1.093, 6.693], [3.367, 7.936, 4.856], [8.83, 8.286, 2.251], [1.299, 1.13, 7.176], [5.679, 9.009, 2.714], [7.469, 1.898, 9.63], [10.87, 9.915, 8.664], [6.539, 7.197, 9.388], [5.494, 2.013, 0.336], [4.128, 5.528, 4.727], [8.425, 6.192, 7.549], [7.092, 2.091, 7.111], [3.796, 10.844, 0.7], [10.604, 10.444, 2.465], [3.971, 2.03, 3.071], [10.527, 5.295, 5.896], [0.397, 2.817, 1.85], [5.896, 11.029, 8.639], [9.92, 0.932, 9.325], [4.611, 3.01, 5.571], [10.239, 5.65, 9.686], [10.484, 7.734, 11.232], [0.728, 5.047, 8.036], [2.034, 7.188, 9.611], [5.673, 0.038, 2.196], [3.936, 10.485, 4.056], [5.04, 8.278, 7.262], [10.387, 5.333, 0.919], [3.988, 4.575, 2.093], [6.748, 8.522, 0.241], [3.159, 6.028, 7.468], [10.055, 4.306, 3.35], [7.689, 9.986, 4.029], [2.667, 2.133, 0.674], [4.066, 8.285, 0.179], [6.95, 7.844, 5.541], [5.872, 6.136, 0.5], [3.918, 0.758, 7.253], [9.504, 3.649, 8.032]], "Si": [[2.955, 9.553, 4.919], [9.868, 6.267, 11.097], [6.867, 7.071, 10.977]], "Ta": [[2.66, 8.789, 10.316], [4.201, 1.244, 1.376], [0.08, 4.374, 4.61], [11.355, 0.865, 5.954], [3.818, 3.774, 3.942], [0.993, 2.485, 11.282], [5.423, 9.701, 0.992], [2.79, 1.661, 8.424], [9.937, 3.539, 1.394], [1.663, 7.598, 3.356], [8.199, 8.171, 4.196], [11.055, 11.054, 10.155], [10.139, 9.023, 7.105], [10.234, 8.936, 1.316], [5.978, 0.895, 10.1], [7.825, 4.48, 3.476], [10.221, 5.525, 7.797], [6.99, 7.396, 7.515], [6.45, 2.582, 5.424], [8.773, 1.992, 8.157], [4.064, 5.999, 0.924], [11.108, 0.839, 2.408], [4.627, 10.313, 7.394], [2.248, 5.227, 9.043], [4.307, 6.671, 6.21], [5.892, 10.639, 3.967]]}}, "structure_relaxed_by_dft": {"cubic_cell_side_angstrom": 11.385, "positions_angstrom": {"O": [[0.374, 8.069, 2.078], [0.602, 0.738, 4.091], [8.027, 3.889, 1.656], [5.698, 10.437, 5.908], [11.066, 10.339, 6.037], [0.892, 6.164, 4.125], [6.504, 1.101, 4.43], [11.105, 2.731, 5.366], [8.31, 8.88, 7.598], [3.022, 3.531, 8.322], [7.725, 6.315, 3.563], [8.279, 6.307, 11.189], [3.516, 5.37, 10.689], [0.257, 0.631, 0.566], [10.869, 7.39, 7.526], [10.381, 2.87, 11.117], [2.938, 7.039, 2.06], [2.909, 9.952, 6.42], [1.164, 9.785, 10.811], [4.097, 1.353, 9.743], [8.095, 3.588, 5.093], [9.504, 1.753, 2.408], [6.022, 3.867, 3.71], [1.394, 4.065, 10.417], [1.557, 9.368, 4.077], [3.454, 9.755, 9.043], [9.801, 10.262, 11.282], [1.292, 1.239, 9.761], [1.969, 3.791, 4.277], [6.448, 10.916, 11.244], [5.896, 5.885, 6.829], [9.622, 8.231, 5.222], [9.57, 1.034, 6.699], [3.379, 7.94, 4.832], [8.838, 8.27, 2.254], [1.261, 1.213, 7.16], [5.8, 8.981, 2.758], [7.478, 1.902, 9.644], [10.849, 9.913, 8.649], [6.54, 7.173, 9.397], [5.485, 2.009, 0.376], [4.101, 5.52, 4.728], [8.43, 6.175, 7.533], [7.093, 2.111, 7.125], [3.8, 10.782, 0.721], [10.542, 10.461, 2.462], [3.96, 1.994, 3.108], [10.588, 5.25, 5.901], [0.385, 2.846, 1.867], [5.856, 11.043, 8.656], [9.94, 0.947, 9.334], [4.588, 3.02, 5.602], [10.247, 5.633, 9.68], [10.462, 7.742, 11.2], [0.75, 5.058, 8.046], [2.056, 7.186, 9.664], [5.695, 0.014, 2.194], [3.959, 10.465, 4.0], [5.049, 8.287, 7.295], [10.419, 5.327, 0.92], [3.965, 4.538, 2.101], [6.801, 8.51, 0.256], [3.173, 6.073, 7.47], [9.964, 4.352, 3.327], [7.743, 10.043, 4.081], [2.653, 2.061, 0.707], [4.123, 8.274, 0.187], [6.885, 7.861, 5.54], [5.893, 6.129, 0.535], [3.885, 0.762, 7.265], [9.543, 3.629, 8.007]], "Si": [[2.961, 9.558, 4.878], [9.882, 6.257, 11.094], [6.886, 7.049, 10.985]], "Ta": [[2.671, 8.797, 10.366], [4.202, 1.2, 1.413], [0.054, 4.356, 4.545], [11.339, 0.85, 5.928], [3.81, 3.754, 3.957], [0.992, 2.488, 11.298], [5.465, 9.667, 1.018], [2.772, 1.692, 8.428], [9.89, 3.542, 1.389], [1.67, 7.6, 3.317], [8.133, 8.185, 4.174], [11.06, 11.037, 10.154], [10.135, 9.008, 7.082], [10.227, 8.945, 1.302], [5.971, 0.917, 10.122], [7.782, 4.499, 3.449], [10.223, 5.507, 7.796], [6.986, 7.393, 7.522], [6.441, 2.616, 5.447], [8.783, 1.979, 8.161], [4.083, 5.963, 0.926], [11.098, 0.849, 2.424], [4.593, 10.305, 7.415], [2.281, 5.24, 9.036], [4.321, 6.689, 6.187], [5.928, 10.657, 4.0]]}}, "run_times": ["melt and quench on the learned potential PET-MAD-S 1.6, 3 runs (100 atoms): 4,510 to 5,282 s each on 4 vCPUs (AMD EPYC, Intel Xeon).", "r²SCAN+rVV10 relaxation in VASP, 6 runs (100 to 103 atoms): 357 to 2,614 s each on 16 vCPUs (AMD EPYC, Intel Xeon).", "r²SCAN response to a field in VASP, 4 runs (100 to 103 atoms): 1,114 to 2,013 s each on 16 vCPUs (AMD EPYC, Intel Xeon).", "r²SCAN response to a field in VASP (again, by damped steps, as the Born charges had missed their sum rule), 2 runs (100 atoms): 4,191 to 5,110 s each on 16 vCPUs (AMD EPYC).", "r²SCAN+rVV10 force constants in VASP, 4 runs (100 to 103 atoms): 669 to 755 s each on 16 vCPUs (AMD EPYC).", "r²SCAN+rVV10 elastic constants in VASP, 6 runs (100 to 103 atoms): 776 to 1,667 s each on 16 vCPUs (AMD EPYC, Intel Xeon).", "HSE06 levels in VASP, 4 runs (100 to 103 atoms): 207 to 348 s each on 16 vCPUs (AMD EPYC, Intel Xeon).", "r²SCAN optical spectrum in VASP, 4 runs (100 to 103 atoms): 574 to 977 s each on 16 vCPUs (AMD EPYC, Intel Xeon).", "melt and quench on the learned potential PET-MAD-S 1.6 (with VASP's single points, to correct its pressure), 3 runs (103 atoms): 5,629 to 8,581 s each on 4 vCPUs (AMD EPYC)."]}